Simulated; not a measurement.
{"formula": "Rh6Sn5B2", "space_group": "P-62m", "property": "electron–phonon coupling and superconductivity", "method": {"name": "Harmonic phonons and their coupling to the electrons by linear response in PBEsol, with spin–orbit coupling, and then the isotropic Eliashberg equations, with an assumed μ* of 0.13, the conventional value (arXiv:cond-mat/9604124), which we take at the phonons' root mean square energy", "program": "dft", "known_error": "In our tests on 11 heavy superconductors it gave 0.4 to 3.4 times the measured transition temperatures, and typically 0.8 times."}, "notes": ["The mesh of phonons stands for a supercell 11 Å wide. The electrons' smearing of 0.4 eV, with which the phonons were calculated, can hide a weak charge-density wave. For the sums over the Fermi surface, the phonons and their coupling were interpolated onto a much denser mesh.", "A transition temperature of zero means that none was found down to 0.1 K.", "It's in PBEsol since we don't run r²SCAN's linear response with spin–orbit coupling."], "caution": "Some of these results are doubtful; see the notes after them.", "values": {"electron_phonon_coupling_lambda": 0.18, "lambda_by_the_element_that_moves": {"Rh": 0.09, "Sn": 0.08, "B": 0.01}, "three_lowest_branches_share_of_lambda_percent": 14, "most_strongly_coupled_share_of_the_zone_that_gives_half_of_lambda_percent": 43, "superconducting_temperature_K": 0.0, "superconducting_temperature_at_other_mu_star_K": {"0.10": 0, "0.16": 0}, "superconducting_temperature_anisotropic_K": 0.0, "sommerfeld_coefficient_with_phonon_enhancement_mJ_per_K2_per_mol_of_formula_units": 9.5, "states_of_both_spins_at_fermi_level_per_eV_per_atom": 0.26, "plasma_energy_eV": 3.3, "root_mean_square_fermi_speed_1e6_m_per_s": 0.5, "coupling_weighted_logarithmic_mean_phonon_energy_meV": 17, "coupling_weighted_root_mean_square_phonon_energy_meV": 25, "lambda_times_mean_square_phonon_energy_meV2": 110, "phonon_energy_below_which_half_of_lambda_lies_meV": 16, "highest_phonon_energy_meV": 77}, "structure": {"cell": {"a": 6.603, "c": 5.582}, "sites": [["Rh", "6i", 0.2523, 0, 0.2471], ["Sn", "2c", "1/3", "2/3", 0], ["Sn", "3g", 0.5971, 0, 0.5], ["B", "1a", 0, 0, 0], ["B", "1b", 0, 0, 0.5]], "relaxed_in": "r²SCAN", "starting_structure": "a measured one from the Crystallography Open Database"}, "ground_state": {"method": "r²SCAN", "program": "dft", "energy_above_hull_meV_per_atom": 0, "magnetic_order": "none"}, "notes_on_the_results": {"notes": ["The values aren't for the structure given, but for the one to which it relaxes again in PBEsol without spin–orbit coupling, where its volume is 1.4% smaller.", "With an eighth of the points on the mesh for the Fermi surface, λ comes out within 1%. The full mesh's density of states is within 3% of the converged one. The phonons' own mesh wasn't refined."]}, "run_times": {"this_property": ["PBEsol single point, 2 runs (13 atoms): 6 s (4×4×4 k-mesh) and 22 s (576 k-points) on 4 vCPUs (AMD EPYC).", "PBEsol relaxation (13 atoms, 252 k-points, 5 steps): 25 s on 4 vCPUs (AMD EPYC).", "PBEsol+SOC DFPT electron–phonon coupling with its ground state, Boltzmann resistivity and Eliashberg equations (13 atoms, 6×6×6 k-mesh, 2×2×2 q-mesh, 16×16×16 fine k- and q-mesh): 94 min on 60 vCPUs (Intel Xeon).", "Together these used 94 vCPU-hours."]}}